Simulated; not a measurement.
{"formula": "AlP3O9", "space_group": "P2_1/c", "property": "effective masses", "method": {"name": "r²SCAN without spin–orbit coupling or phonons, as the bare bands' conductivity masses, averaged over each edge's carriers at 300 K", "program": "The DFT code and BoltzTraP2 26.3.1", "known_error": "We have no test on bands as narrow as its holes', whose masses depend strongly on the functional, and whose real carriers often hop as small polarons, while in our tests the electrons' masses of 12 semiconductors were 8% off HSE06's."}, "notes": ["A carrier's mass is the harmonic mean over directions.", "The distance to the next band is the least at one k-point, among the states within 0.1 eV of the edge.", "Coordinates of k are in the reciprocal axes of the conventional cell.", "The remaining notes are on the crystal's structure and ground state.", "The gap in r²SCAN is typically 20 to 30% too narrow, by our tests."], "structure": {"cell": {"a": 6.108, "b": 15.115, "c": 8.218, "beta": 105.13}, "sites": [["Al", "4e", 0.1149, 0.1381, 0.3768], ["P", "4e", 0.1451, 0.0443, 0.718], ["P", "4e", 0.2013, 0.1627, 0.017], ["P", "4e", 0.4154, 0.6128, 0.2096], ["O", "4e", 0.0548, 0.0151, 0.3395], ["O", "4e", 0.0655, 0.1542, 0.142], ["O", "4e", 0.1497, 0.0764, 0.9024], ["O", "4e", 0.1652, 0.1216, 0.6111], ["O", "4e", 0.1746, 0.2416, 0.9076], ["O", "4e", 0.1945, 0.6581, 0.1447], ["O", "4e", 0.3743, 0.5121, 0.2536], ["O", "4e", 0.4226, 0.1148, 0.3972], ["O", "4e", 0.4656, 0.1523, 0.1084]], "relaxed_in": "r²SCAN", "starting_structure": "a measured one from the Crystallography Open Database"}, "values": {"electron_mass_mₑ": 0.58, "electron_masses_by_direction_mₑ": {"at 29° from the normal to the ab plane": 0.55, "along b": 0.58, "at 29° from a": 0.6}, "electron_density_of_states_mass_mₑ": 0.57, "effective_density_of_conduction_states_at_300_K_per_cm3": 1.1e+19, "conduction_bottom_at": "Γ", "distance_to_the_next_conduction_band_eV": 0.49, "hole_mass_mₑ": 10, "hole_masses_by_direction_mₑ": {"at 9° from c": 6.9, "at 9° from the normal to the bc plane": 12, "along b": 17}, "hole_density_of_states_mass_mₑ": 10, "effective_density_of_valence_states_at_300_K_per_cm3": 8.3e+20, "valence_top_at": "near k = (0.14, 0, 0.2)", "distance_to_the_next_valence_band_eV": 0.0}, "ground_state": {"method": "r²SCAN", "program": "dft", "energy_above_hull_meV_per_atom": 0, "magnetic_order": "none"}, "run_times": {"this_property": ["r²SCAN single point with band energies, 7 runs (52 atoms, 12 k-points): from 6 s (bands at 1 k-point) to 1.9 min (bands at 320 k-points) on 16 vCPUs (AMD EPYC), summing to 6.5 min.", "BoltzTraP2, band interpolation and Boltzmann transport (52 atoms, 14 bands, 458 irreducible k-points): 13 s on 4 vCPUs (Intel Xeon).", "Together these used 1.7 vCPU-hours."]}}